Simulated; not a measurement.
{"material": "amorphous Ta₂O₅", "defect": "interstitial Co", "method": "These results are calculated by density functional theory, in the hybrid HSE06 unless a key names another functional. The film is modelled by 6 periodic cells, with no surface, which were chosen from 8 for a low energy and a wide gap. First the learned potential PET-MAD-S 1.6 quenched them from the melt at about 70 K/ps, with springs to keep hot anions from pairing. r²SCAN then aged each by keeping whichever of over 100 local disturbances lowered it, and r²SCAN+rVV10 relaxed it to zero stress. Plain r²SCAN then relaxed its atoms once more. Each site is a random hollow of a cell. The film only relaxes about the defect, and isn't melted or annealed with it, so an impurity that was there during growth may be bonded otherwise. The search can move the defect by a bond or more, and to another place at each charge. Our plane-wave PAW DFT code relaxed each charge at fixed volume and spin, first in r²SCAN (500 eV) from distorted starts and from the neighbouring charges' structures, and then in HSE06 (450 eV) from the best of those, and at some sites also from the bond that two holes make in the cell with nothing added, at Γ. Spin–orbit coupling and zero-point motion are left out. Charged cells have Kumagai and Oba's correction, and vertical levels that of Gake et al., both in our own code, with the film's dielectric constants from perturbation theory in r²SCAN, at Γ in one to three of its cells. A carrier that is trapped away from the defect gets a point charge of its own, even in a neutral cell. Where such a neutral has one pair and no spin, the defect's point charge is shifted by the dipole of the ions' moves. With a distant carrier the correction is rough, and can be off by more than the error stated below.", "known_error": "In our tests, mostly on vacancies, H and main-group guests in oxides and nitrides, a site's thermodynamic level in HSE06 moved by 0.05 eV in VASP at the same structures (root mean square), by 0.2 in a cell four times as large, and by 0.2 with 60% more starts, which moved a mean of six sites by 0.1. Most hardly moved, and a few by 1 eV or more. Those starts moved HSE06's vertical levels by 0.4 eV, and formation energies in both HSE06 and r²SCAN by 0.2, apart from two sites in Si₃N₄. Where we compared them, HSE06's gaps of such cells lay from about 1.5 eV under measured ones (SiO₂ and AlN) to about 1 over (Nb₂O₅), so whether a level near an edge is in a real film's gap isn't settled.", "check_against_measurements": "In HSE06, eleven vertical levels in amorphous oxides were 0.9 eV from measured absorption, photoemission and detrapping energies (root mean square), which misses our bar of 0.6, though an absorption also has the attraction that these leave out. The error in a change was 1.2 eV, against 2.1 for predicting none. HSE06's thermodynamic levels in two silicate glasses failed against redox potentials in melts: under 80% of pairs were in order, and changes were worse than predicting none. A melt compensates each charge and these cells don't, and the errors follow the defect's charge, by about 1 eV for each unit.", "definitions": "A level is the Fermi level at which two relaxed charges are equal in energy, whatever barrier lies between them. A vertical level keeps the atoms of its first charge, and has no attraction between electron and hole. Each method's edges are its own highest filled and lowest empty levels of the same cell with nothing added. They can be tail states, and they and the film's own traps can lie on the miscoordinated atoms that a fast quench leaves. U is the level at which a charge gains an electron less that at which it loses one. It is given only at sites where every carrier is on or beside the defect, and the spin on the Co changes in both steps with no bond between anions made or broken, so its mean needn't be the difference of the mean levels. A carrier counts as spread if under about half of it lies in a sphere of 15 atoms' volume. So small a cell can't hold a shallow, hydrogen-like state. A state with no unpaired electron is spin-restricted. Each method has its own state of each charge, which is the lowest that it found before any correction, except that one with a spread carrier has to be 0.7 eV lower to count, and one with a carrier trapped elsewhere 0.5 eV. Charges that weren't tried can be lower, as the film itself can trap further carriers. A bond is any contact within 0.45 Å of the covalent radii's sum that no third atom bridges at over 80°. But two cations, or two anions, that have two N or O neighbours in common count as bonded only if they share a filled orbital near the gap. Formation energies have the Fermi level at the method's own valence edge, and exchange atoms with fcc Co. They leave out what the glass itself gained, where undoing the defect shows a gain. If the Co held all the change, its formal valence would be the charge. An atom's spin or share is that in its Voronoi cell. Where a state lists contacts between the film's cations, two that have an N or O neighbour in common appear only if they share a filled orbital near the gap. A real bond can be missing from that list.", "charges_tried": ["+4", "+3", "+2", "+1", "0"], "site": "2 of 6", "place_angstrom": [8.63, 7.66, 3.75], "the_host_cells_atoms_by_number_of_bonds_in_r2scan": {"O": {"2": 39, "3": 36}, "Ta": {"5": 3, "6": 19, "7": 7, "8": 1}}, "structure_before_relaxing_made_from_the_r2scan_host": {"lattice_angstrom": [[10.972, 0.326, 0.178], [0.326, 10.692, 0.306], [0.178, 0.302, 11.403]], "positions_angstrom": {"O1": [9.12, 1.11, 5.41], "O2": [6.64, 9.66, 9.04], "O3": [6.94, 6.23, 7.43], "O4": [2.41, 11.3, 6.2], "O5": [-0.69, 6.85, 5.86], "O6": [0.71, 10.57, 8.87], "O7": [4.7, 2.61, 10.35], "O8": [5.0, 7.22, 8.99], "O9": [5.05, 10.96, 4.93], "O10": [4.13, 5.21, 5.41], "O11": [1.78, 2.2, 9.85], "O12": [7.24, 2.14, 0.61], "O13": [6.12, 8.64, 3.87], "O14": [2.3, 6.56, 7.61], "O15": [3.1, 6.68, 10.69], "O16": [1.21, -0.17, 0.06], "O17": [9.2, 5.9, 4.28], "O18": [11.85, 8.94, 10.78], "O19": [10.72, 2.73, 11.84], "O20": [6.11, 3.66, 3.48], "O21": [3.36, 7.73, 4.37], "O22": [10.75, 1.38, 3.61], "O23": [0.74, 7.41, 3.54], "O24": [1.09, 4.45, 0.43], "O25": [10.9, 8.22, 8.24], "O26": [6.83, 5.93, 4.72], "O27": [7.34, 10.65, 6.46], "O28": [9.76, 2.86, 9.66], "O29": [2.49, 4.42, 9.53], "O30": [5.36, 8.13, 11.57], "O31": [5.08, 6.54, 2.51], "O32": [4.83, 9.87, 7.11], "O33": [9.37, 0.71, 1.64], "O34": [8.5, 4.32, 6.14], "O35": [7.92, 8.31, 6.05], "O36": [9.06, 9.84, 4.25], "O37": [0.17, 4.16, 8.31], "O38": [1.68, 2.04, 1.8], "O39": [10.62, 2.53, 6.91], "O40": [9.73, 5.13, 11.0], "O41": [7.64, 4.14, 8.94], "O42": [5.32, 7.67, 6.09], "O43": [-1.21, 10.54, 10.7], "O44": [2.3, 7.06, 1.43], "O45": [9.37, 5.84, 7.84], "O46": [1.03, 5.11, 5.94], "O47": [9.27, 8.24, 10.52], "O48": [0.05, 4.51, 2.79], "O49": [8.17, 2.11, 7.61], "O50": [3.13, 0.96, 8.37], "O51": [4.05, 9.06, 2.14], "O52": [7.53, 6.54, 10.31], "O53": [1.52, 9.93, 2.88], "O54": [2.13, 5.14, 3.78], "O55": [3.35, 3.11, 3.4], "O56": [2.87, 3.1, 7.06], "O57": [10.34, 6.9, 1.13], "O58": [4.72, 1.64, 1.7], "O59": [1.23, 2.74, 4.7], "O60": [5.44, 5.37, 10.97], "O61": [3.26, 9.29, 9.56], "O62": [6.61, 10.23, 1.36], "O63": [3.38, 4.55, 1.39], "O64": [5.05, 10.72, 10.9], "O65": [4.38, 2.5, 5.35], "O66": [4.72, 4.62, 8.47], "O67": [7.19, 1.25, 9.94], "O68": [7.52, 7.62, 1.45], "O69": [7.94, 5.13, 1.75], "O70": [11.21, 10.17, 6.13], "O71": [0.66, 6.06, 9.71], "O72": [6.82, 1.14, 3.43], "O73": [8.72, 3.01, 3.49], "O74": [9.09, 10.19, 8.16], "O75": [5.35, 1.66, 7.69], "Ta76": [2.46, 8.34, 2.86], "Ta77": [4.45, 6.31, 12.17], "Ta78": [7.82, 4.61, 3.48], "Ta79": [5.12, 9.08, 9.89], "Ta80": [0.24, 5.82, 4.24], "Ta81": [0.33, 6.09, 7.58], "Ta82": [2.77, 3.79, 5.21], "Ta83": [5.98, 8.61, 1.94], "Ta84": [0.95, 6.64, -0.04], "Ta85": [8.39, 6.34, 6.15], "Ta86": [1.78, 3.88, 2.24], "Ta87": [0.42, 0.71, 1.55], "Ta88": [5.6, 1.16, 0.05], "Ta89": [11.29, 4.23, 10.46], "Ta90": [8.83, 1.56, -0.27], "Ta91": [9.37, 9.85, 6.15], "Ta92": [8.78, 6.74, 11.74], "Ta93": [8.68, 1.03, 3.46], "Ta94": [0.26, 1.14, 5.36], "Ta95": [10.26, 9.46, 9.58], "Ta96": [5.11, 2.06, 3.51], "Ta97": [3.45, 2.87, 8.94], "Ta98": [7.32, 11.47, 8.37], "Ta99": [3.45, 6.04, 8.92], "Ta100": [6.5, 5.53, 9.11], "Ta101": [6.09, 9.38, 5.7], "Ta102": [3.84, 0.93, 6.44], "Ta103": [4.97, 6.63, 4.59], "Ta104": [2.15, 10.82, 9.91], "Ta105": [9.28, 3.69, 7.79], "Co106": [8.63, 7.66, 3.75]}}, "gap_in_hse06_ev": 4.84, "gap_in_r2scan_ev": 3.73, "levels": [{"charges": "+4/+3", "above_valence_edge_in_hse06_ev": 0.81, "below_conduction_edge_in_hse06_ev": 4.04, "above_valence_edge_in_r2scan_ev": 0.17, "notes_on_hse06": ["Here a carrier lies mainly on the film's atoms beyond the defect's first neighbours at charge +4, in a trap that the film has anyway or that the defect made."]}, {"charges": "+3/+2", "above_valence_edge_in_hse06_ev": 1.18, "below_conduction_edge_in_hse06_ev": 3.66, "above_valence_edge_in_r2scan_ev": 0.82}, {"charges": "+2/+1", "above_valence_edge_in_hse06_ev": 3.91, "below_conduction_edge_in_hse06_ev": 0.94, "above_valence_edge_in_r2scan_ev": 2.76}, {"charges": "+1/0", "above_valence_edge_in_hse06_ev": 4.78, "below_conduction_edge_in_hse06_ev": 0.06, "above_valence_edge_in_r2scan_ev": 3.75}], "vertical_levels": [{"from_charge": "+3", "to_charge": "+2", "above_valence_edge_in_hse06_ev": 2.4, "below_conduction_edge_in_hse06_ev": 2.44}, {"from_charge": "+2", "to_charge": "+3", "above_valence_edge_in_hse06_ev": -0.31, "below_conduction_edge_in_hse06_ev": 5.15, "notes_on_hse06": ["Here it lies within the valence band."]}, {"from_charge": "+1", "to_charge": "+2", "above_valence_edge_in_hse06_ev": 2.68, "below_conduction_edge_in_hse06_ev": 2.17}, {"from_charge": "0", "to_charge": "+1", "above_valence_edge_in_hse06_ev": 3.82, "below_conduction_edge_in_hse06_ev": 1.02}], "u_by_charge_in_hse06_ev": {"+2": 2.72, "+1": 0.88}, "states_in_hse06": [{"charge": "+4", "unpaired_electrons": 3, "carriers": "some trapped elsewhere in the film", "lowest_of_the_charges_tried_at_fermi_levels": "below 0.81 eV", "formation_energy_in_r2scan_ev": -5.07, "correction_included_in_hse06_ev": 1.78, "bonds_of_the_added_Co": "O at 1.98, O at 1.99, O at 2.12, O at 2.18 Å", "new_bonds_between_anions": ["O40–O71 at 1.44 Å"], "atoms_with_most_spin": [{"atom": "Co106", "spin": 2.78}], "trapped_pairs": [{"what": "two holes, in a new bond", "mainly_on": [{"atom": "O40", "from_the_added_atom_angstrom": 4.8, "bonds": "O at 1.44, Ta at 2.14, Ta at 2.31 Å"}, {"atom": "O71", "from_the_added_atom_angstrom": 5.1, "bonds": "O at 1.44, Ta at 2.12, Ta at 2.21, Ta at 2.48 Å"}]}], "other_minima": [{"uncorrected_energy_over_this_in_hse06_ev": 0.55, "unpaired_electrons": 5, "carriers": "on or beside the defect"}, {"uncorrected_energy_over_this_in_hse06_ev": 0.65, "unpaired_electrons": 3, "carriers": "on or beside the defect"}, {"uncorrected_energy_over_this_in_hse06_ev": 0.68, "unpaired_electrons": 5, "carriers": "on or beside the defect"}, {"uncorrected_energy_over_this_in_hse06_ev": 1.19, "unpaired_electrons": 1, "carriers": "on or beside the defect"}], "unpaired_electrons_tried_in_either_method": [1, 3, 5], "starts": {"HSE06": 5, "r²SCAN": 28}, "largest_force_ev_per_angstrom": 0.036, "relaxed_positions_of_atoms_that_moved_over_0.15_angstrom": {"O1": [9.05, 1.14, 5.24], "O5": [-0.71, 6.65, 5.86], "O6": [0.77, 10.39, 8.88], "O14": [2.13, 6.44, 7.91], "O15": [2.95, 6.65, 10.74], "O17": [9.17, 6.41, 3.95], "O18": [11.78, 8.69, 10.76], "O25": [10.74, 7.99, 8.27], "O26": [6.8, 6.04, 4.61], "O33": [9.44, 0.62, 1.54], "O34": [8.61, 4.52, 5.39], "O36": [9.17, 9.78, 4.09], "O37": [0.3, 4.09, 8.37], "O40": [10.04, 5.46, 10.69], "O45": [9.37, 5.44, 7.58], "O52": [7.47, 6.43, 10.44], "O57": [10.23, 7.1, 1.34], "O59": [1.28, 2.79, 4.54], "O60": [5.26, 5.39, 10.87], "O68": [7.61, 7.8, 1.65], "O69": [8.1, 5.2, 1.69], "O71": [0.2, 5.85, 9.98], "O73": [8.71, 2.98, 3.16], "Ta81": [0.26, 5.92, 7.5], "Ta83": [5.79, 8.66, 1.96], "Ta84": [0.87, 6.59, 0.22], "Ta85": [8.31, 6.32, 6.02], "Ta89": [11.61, 4.03, 10.46], "Ta92": [8.62, 6.91, 11.81], "Ta105": [9.36, 3.5, 7.95], "Co106": [9.23, 8.13, 2.98]}}, {"charge": "+3", "unpaired_electrons": 4, "carriers": "on or beside the defect", "lowest_of_the_charges_tried_at_fermi_levels": "above 0.81 eV and below 1.18 eV", "formation_energy_in_r2scan_ev": -4.9, "correction_included_in_hse06_ev": 0.97, "bonds_of_the_added_Co": "O at 1.83, O at 1.88, O at 1.89, O at 2.04 Å", "atoms_with_most_spin": [{"atom": "Co106", "spin": 3.2}, {"atom": "O68", "spin": 0.27, "from_the_added_atom_angstrom": 1.8, "bonds": "Co at 1.83, Ta at 2.03, Ta at 2.31 Å"}, {"atom": "O17", "spin": 0.18, "from_the_added_atom_angstrom": 1.9, "bonds": "Co at 1.88, Ta at 2.15, Ta at 2.30, Ta at 2.41 Å"}, {"atom": "O36", "spin": 0.14, "from_the_added_atom_angstrom": 1.9, "bonds": "Co at 1.89, Ta at 2.07, Ta at 2.09 Å"}], "other_minima": [{"uncorrected_energy_over_this_in_hse06_ev": 0.12, "unpaired_electrons": 4}, {"uncorrected_energy_over_this_in_hse06_ev": 0.42, "unpaired_electrons": 4, "carriers": "some trapped elsewhere in the film"}, {"uncorrected_energy_over_this_in_hse06_ev": 0.49, "unpaired_electrons": 2}], "unpaired_electrons_tried_in_either_method": [0, 2, 4], "starts": {"HSE06": 5, "r²SCAN": 26}, "largest_force_ev_per_angstrom": 0.042, "relaxed_positions_of_atoms_that_moved_over_0.15_angstrom": {"O1": [9.04, 1.12, 5.27], "O2": [6.51, 9.72, 8.99], "O5": [-0.7, 6.7, 5.9], "O6": [0.71, 10.44, 8.78], "O7": [4.65, 2.2, 10.34], "O13": [6.41, 8.78, 3.68], "O14": [2.32, 6.39, 7.58], "O15": [3.22, 6.67, 10.82], "O17": [9.12, 6.65, 3.93], "O25": [10.77, 8.01, 8.3], "O29": [2.6, 4.22, 9.77], "O30": [5.54, 7.9, 11.6], "O34": [8.77, 4.61, 5.29], "O35": [8.0, 8.36, 5.92], "O36": [9.05, 9.8, 4.1], "O40": [9.86, 5.2, 10.89], "O42": [5.43, 7.73, 5.93], "O45": [9.4, 5.45, 7.58], "O48": [-0.05, 4.55, 2.9], "O49": [8.08, 2.18, 7.48], "O60": [5.54, 5.16, 11.06], "O61": [3.42, 9.36, 9.79], "O62": [6.94, 10.46, 1.63], "O64": [5.5, 10.29, 11.37], "O68": [7.68, 7.86, 1.64], "O69": [7.98, 5.3, 1.74], "O71": [1.06, 6.03, 9.7], "O72": [6.81, 1.21, 3.59], "O73": [8.69, 3.0, 3.14], "Ta77": [4.58, 6.15, 12.22], "Ta79": [5.19, 8.88, 9.93], "Ta81": [0.36, 5.95, 7.57], "Ta83": [5.92, 8.88, 1.66], "Ta88": [5.75, 1.12, 0.17], "Ta89": [11.53, 4.17, 10.53], "Ta92": [8.88, 6.61, 11.66], "Ta93": [8.64, 1.12, 3.35], "Ta97": [3.52, 2.72, 8.92], "Ta99": [3.31, 5.91, 9.05], "Ta101": [6.07, 9.46, 5.55], "Ta105": [9.35, 3.52, 7.98], "Co106": [8.34, 8.24, 3.3]}}, {"charge": "+2", "unpaired_electrons": 3, "carriers": "on or beside the defect", "lowest_of_the_charges_tried_at_fermi_levels": "above 1.18 eV and below 3.91 eV", "formation_energy_in_r2scan_ev": -4.08, "correction_included_in_hse06_ev": 0.6, "bonds_of_the_added_Co": "O at 2.04, O at 2.06, O at 2.08, O at 2.19 Å", "atoms_with_most_spin": [{"atom": "Co106", "spin": 2.78}], "unpaired_electrons_tried_in_either_method": [1, 3], "starts": {"HSE06": 1, "r²SCAN": 18}, "largest_force_ev_per_angstrom": 0.045, "relaxed_positions_of_atoms_that_moved_over_0.15_angstrom": {"O17": [9.19, 6.33, 4.04], "O25": [10.81, 8.08, 8.28], "O34": [8.56, 4.48, 5.59], "O36": [9.19, 9.74, 4.11], "O45": [9.39, 5.56, 7.67], "O52": [7.47, 6.44, 10.42], "O57": [10.3, 6.99, 1.28], "O68": [7.73, 7.75, 1.67], "O73": [8.72, 2.95, 3.28], "Ta78": [7.89, 4.58, 3.62], "Ta89": [11.45, 4.19, 10.5], "Ta92": [8.79, 6.57, 11.76], "Ta105": [9.33, 3.57, 7.9], "Co106": [9.33, 8.04, 2.93]}}, {"charge": "+1", "unpaired_electrons": 2, "carriers": "on or beside the defect", "lowest_of_the_charges_tried_at_fermi_levels": "above 3.91 eV and below 4.78 eV", "formation_energy_in_r2scan_ev": -1.32, "correction_included_in_hse06_ev": 0.26, "bonds_of_the_added_Co": "O at 2.14, O at 2.18, O at 2.23, O at 2.24 Å", "atoms_with_most_spin": [{"atom": "Co106", "spin": 2.01}], "other_minima": [{"uncorrected_energy_over_this_in_hse06_ev": 0.08, "unpaired_electrons": 2}, {"uncorrected_energy_over_this_in_hse06_ev": 0.28, "unpaired_electrons": 4, "carriers": "some trapped elsewhere in the film"}], "unpaired_electrons_tried_in_either_method": [0, 2, 4], "starts": {"HSE06": 3, "r²SCAN": 19}, "largest_force_ev_per_angstrom": 0.029, "relaxed_positions_of_atoms_that_moved_over_0.15_angstrom": {"O17": [9.16, 6.04, 4.19], "O68": [7.67, 7.67, 1.6], "Co106": [9.62, 7.92, 3.05]}}, {"charge": "0", "unpaired_electrons": 1, "carriers": "on or beside the defect", "lowest_of_the_charges_tried_at_fermi_levels": "above 4.78 eV", "formation_energy_in_r2scan_ev": 2.44, "bonds_of_the_added_Co": "O at 1.89, O at 1.90 Å", "atoms_with_most_spin": [{"atom": "Co106", "spin": 1.67}, {"atom": "Ta83", "spin": -0.37, "from_the_added_atom_angstrom": 2.6, "bonds": "O at 1.85, O at 1.99, O at 2.00, O at 2.05, O at 2.14, O at 2.24 Å"}], "other_minima": [{"uncorrected_energy_over_this_in_hse06_ev": -0.22, "unpaired_electrons": 3, "carriers": "some trapped elsewhere in the film"}], "unpaired_electrons_tried_in_either_method": [1, 3], "starts": {"HSE06": 2, "r²SCAN": 21}, "largest_force_ev_per_angstrom": 0.017, "relaxed_positions_of_atoms_that_moved_over_0.15_angstrom": {"O13": [5.93, 8.61, 4.02], "Co106": [8.46, 8.68, 2.82]}}]}